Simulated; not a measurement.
{"formula": "TmRuF7", "space_group": "P2_1/m", "property": "refractive index and optical absorption", "method": {"name": "r²SCAN by independent particles, moved to HSE06's gap, without excitons, local fields, phonons or spin–orbit coupling", "program": "our DFT code", "known_error": "We have no test on magnets or with 4f electrons held in the core, and in our tests on 54 other crystals with direct gaps over 1.2 eV, it missed the refractive index measured below the gap by 3% on average."}, "notes": ["The onsets share the error of HSE06's gap. In our one test on a magnet of a 4d or 5d metal HSE06's gap was about 2 eV wider than the measured one, and in 44 magnetic insulators of 3d metals it missed by 0.7 eV on average.", "Coordinates of k are in the reciprocal axes of the conventional cell.", "The remaining notes are on the crystal's structure and ground state.", "Tm is calculated as trivalent, with its 4f electrons held in the core, so their moment and levels are left out. Its PAW file is pslibrary's, regenerated with an added f projector that was set by agreement with VASP.", "Tm's empty 4f level may really lie below the conduction band, and narrow the gap.", "r²SCAN can choose the wrong magnetic order, or give one to a crystal that really has none."], "caution": "Some of these results are doubtful; see the notes after them.", "structure": {"cell": {"a": 5.808, "b": 5.578, "c": 8.094, "beta": 104.14}, "sites": [["Tm", "2e", 0.1433, 0.25, 0.1942], ["Ru", "2e", 0.3224, 0.25, 0.7259], ["F", "2a", 0, 0, 0], ["F", "2e", 0.2812, 0.25, 0.4874], ["F", "2e", 0.3744, 0.25, 0.9624], ["F", "4f", 0.0819, 0.0003, 0.7005], ["F", "4f", 0.4335, 0.5061, 0.2565]], "relaxed_in": "r²SCAN", "starting_structure": "a guess, made by putting other elements into another crystal's structure, and relaxing or resizing it with learned potentials"}, "values": {"refractive_index_at_long_wavelengths": 1.59, "electronic_permittivity": 2.54, "refractive_index_at_589_nm": 1.62, "refractive_index_at_589_nm_by_polarisation": {"at 5° from a": 1.59, "along b": 1.6, "nearly perpendicular to the ab plane": 1.66}, "birefringence_at_long_wavelengths": 0.065, "birefringence_at_589_nm": 0.071, "abbe_number": null, "onset_of_direct_absorption_at_1_per_μm_eV": 4.08, "onset_above_band_gap_eV": 1.51, "onset_of_direct_absorption_at_10_per_μm_eV": 4.12, "direct_absorption_at_589_nm_per_μm": 0, "efficiency_of_an_ideal_solar_cell_0.5_μm_thick_by_direct_absorption_percent": 0.8}, "ground_state": {"method": "r²SCAN", "program": "our DFT code", "energy_above_hull_meV_per_atom": 0, "magnetic_order_without_4f_moments": "antiferromagnetic"}, "notes_on_the_results": {"notes": ["Every transition is moved up by 1.87 eV, which makes the least direct gap 2.63 eV, as in HSE06. The band gap in HSE06 is 2.57 eV, and without phonons nothing is absorbed between the two.", "The transition across r²SCAN's least direct gap, at the zone-boundary point k = (0.5, 0.5, −0.5), is forbidden or nearly so: its Kane energy 2|p|²/m is under 0.01 eV. No transition at that point up to 3.0 eV higher has a mean Kane energy of 1 eV.", "Direct absorption that is under 1 per μm, but can still matter in a thick piece, begins at the least direct gap of 2.63 eV.", "The polarisations' onsets lie close together: their spread, from where one reaches 1 per μm to where all do, is 0.02 eV.", "Up to 10 eV, the mean ε₂, smoothed by 0.1 eV, has peaks of 0.55 at 4.2 eV, 1.1 at 5.9 eV and 2.0 at 6.6 eV.", "The mean index rises by 0.0179 from 656 to 486 nm, for an Abbe number of 34.4, which doesn't count, since the crystal absorbs at or near those wavelengths.", "Sunlight (AM1.5G) offers 5.4 mA/cm² above the band gap of 2.57 eV, of which a film 500 nm thick on a mirror, with no reflection at its front, absorbs 0.4 by direct transitions. With only the radiative loss of a perfect absorber with that gap, a film's efficiency would be 0.8%. That is as uncertain as the absorption near the edge.", "The shift exceeds the gap that it corrects, so the strength of the absorption near the edge is uncertain. Where that absorption is strong, the index is uncertain too, even at long wavelengths. In a magnet one shift for all transitions is crude, and those within an ion's own shell, which colour many such crystals, are missing. The 4f electrons of Tm are held in the core, so every transition from or to them is missing, and the real crystal can absorb light below these onsets.", "The remaining notes are on the crystal's structure and ground state.", "Without a U, the gap in r²SCAN of a compound with moments on an open d shell can be several times too narrow.", "The ground state leaves out spin–orbit coupling, which is strong on Ru, and can change or remove the moments, and with them the order and any gap."]}, "run_times": {"this_property": ["Our DFT code, HSE06 single point with band energies (18 atoms, 30 k-points, bands at 8 k-points, spin-polarised): 6.2 min on 16 vCPUs (Intel Xeon).", "Our DFT code, r²SCAN single point with independent-particle optics (18 atoms, 160 k-points, 80-point k-mesh for the optics, 151 bands, k·p interpolation between the k-points, spin-polarised): 1.9 min on 16 vCPUs (Intel Xeon).", "Our DFT code, r²SCAN single point with independent-particle optics (18 atoms, 160 k-points, 1 k-point for the optics, 44 empty bands, spin-polarised): 91 s on 16 vCPUs (Intel Xeon).", "Together these used 2.6 vCPU-hours."]}}